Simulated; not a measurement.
{"formula": "(NH4)3Zr2(SO4)F9·2H2O", "space_group": "C2/m", "property": "effective masses", "method": {"name": "r²SCAN+rVV10 without spin–orbit coupling or phonons, as the bare bands' conductivity masses, averaged over each edge's carriers at 300 K", "program": "The DFT code and BoltzTraP2 26.3.1"}, "notes": ["The layers lie in the ab plane.", "A carrier's mass is the harmonic mean over directions.", "The distance to the next band is the least at one k-point, among the states within 0.1 eV of the edge.", "A density-of-states mass gives the effective density of states at 300 K, and can lie under the conductivity mass where a band isn't parabolic.", "Values are capped at 50 mₑ. A heavier mass is only rough, and the interpolation's noise can make it far too light.", "Coordinates of k are in the reciprocal axes of the conventional cell.", "The remaining notes are on the crystal's structure and ground state.", "The gap in r²SCAN+rVV10 is typically 20 to 30% too narrow, by our tests."], "caution": "Some of these results are doubtful; see the notes after them.", "structure": {"cell": {"a": 12.12, "b": 10.048, "c": 11.831, "beta": 116.72}, "sites": [["N", "4g", 0, 0.1822, 0], ["N", "4i", 0.3122, 0, 0.7107], ["N", "4i", 0.3287, 0, 0.3455], ["H", "4i", 0.3678, 0, 0.6663], ["H", "4i", 0.3716, 0, 0.4423], ["H", "4i", 0.363, 0, 0.8065], ["H", "4i", 0.3952, 0, 0.3152], ["H", "8j", 0.0392, 0.2394, 0.0793], ["H", "8j", 0.0688, 0.1239, 0.9967], ["H", "8j", 0.0965, 0.3347, 0.8235], ["H", "8j", 0.1712, 0.1949, 0.8474], ["H", "8j", 0.2265, 0.4171, 0.6862], ["H", "8j", 0.2438, 0.4178, 0.3164], ["Zr", "8j", 0.0648, 0.1796, 0.387], ["S", "4i", 0.2964, 0, 0.0006], ["O", "4i", 0.1826, 0, 0.0173], ["O", "4i", 0.4061, 0, 0.1287], ["O", "8j", 0.0919, 0.2418, 0.7958], ["O", "8j", 0.1977, 0.3791, 0.0681], ["F", "4f", 0.25, 0.25, 0.5], ["F", "4i", 0.0305, 0, 0.706], ["F", "4i", 0.1734, 0, 0.4578], ["F", "8j", 0.048, 0.3733, 0.4023], ["F", "8j", 0.1004, 0.1666, 0.5829], ["F", "8j", 0.1398, 0.1868, 0.2667]], "relaxed_in": "r²SCAN+rVV10", "starting_structure": "a measured one from the Crystallography Open Database"}, "values": {"electron_mass_mₑ": "over 50", "electron_masses_by_direction_mₑ": {"along b": 31, "along a": 42, "normal to the ab plane": "over 50"}, "electron_mass_within_layers_mₑ": 36, "electron_density_of_states_mass_mₑ": 17, "effective_density_of_conduction_states_at_300_K_per_cm3": 1.8e+21, "conduction_bottom_at": "near k = (0, 0.48, 0.5)", "distance_to_the_next_conduction_band_eV": 0.0, "hole_mass_mₑ": 25, "hole_masses_by_direction_mₑ": {"along b": 12, "along a": 26, "normal to the ab plane": "over 50"}, "hole_mass_within_layers_mₑ": 16, "hole_density_of_states_mass_mₑ": 12, "effective_density_of_valence_states_at_300_K_per_cm3": 1.1e+21, "valence_top_at": "zone-boundary point k = (1, 0, −0.5)", "distance_to_the_next_valence_band_eV": 0.0}, "ground_state": {"method": "r²SCAN+rVV10", "program": "dft", "energy_above_hull_meV_per_atom": 0, "magnetic_order": "none"}, "notes_on_the_results": {"notes": ["Electrons, whose edge lies at a point near k = (0, 0.48, 0.5): 31.4 mₑ along b, 42.1 along a and 1100 normal to the ab plane, with a harmonic mean of 53. Within the layers the mass runs from 31.4 mₑ along b to 42.1 along a, with a harmonic mean of 36.0. Their density-of-states mass, with all bands and valleys, is 17.5 mₑ. At the edge's own wavevector, the next band lies 0.12 eV higher. Among the states within 0.1 eV of the edge, that vertical distance falls to zero.", "Holes, whose edge lies at the zone-boundary point k = (1, 0, −0.5): 12.2 mₑ along b, 25.5 along a and over 2900 normal to the ab plane, with a harmonic mean of 24.7. Within the layers the mass runs from 12.2 mₑ along b to 25.5 along a, with a harmonic mean of 16.5. Their density-of-states mass, with all bands and valleys, is 12.3 mₑ. At the edge's own wavevector, the next band lies 0.06 eV lower. Among the states within 0.1 eV of the edge, that vertical distance falls to zero."], "on_the_method": {"known_error": "We have no test on bands as narrow as its electrons' and holes', whose masses depend strongly on the functional, and whose real carriers often hop as small polarons."}}, "run_times": {"this_property": ["r²SCAN+rVV10 single point with band energies, 5 runs (74 atoms, 18 k-points): from 10 s (bands at 1 k-point) to 2.5 min (bands at 320 k-points) on 16 vCPUs, summing to 5.1 min.", "BoltzTraP2, band interpolation and Boltzmann transport (74 atoms, 10 bands, 127 irreducible k-points): 4 s on 4 vCPUs (AMD EPYC).", "Together these used 81 vCPU-minutes."]}}